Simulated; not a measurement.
{"formula": "SrCuZnF6", "space_group": "C2", "property": "Bader charges", "method": {"name": "r²SCAN+U (U = 3 eV on Cu), with Bader's analysis of the density", "program": "our DFT code", "known_error": "In our tests on over 100 crystals, our DFT code's and VASP's mean charges of an element differed by 0.01 e in the median, and by about 0.3 e at most, in perchlorates, where our DFT code's match a calculation with all the electrons."}, "notes": ["A Bader charge is not an oxidation state: in a salt it's usually smaller, and in an alloy it also counts how the atoms share the space.", "Our own script averages the atoms' charges, and gives any maximum of the density on a bond between two like atoms of a non-metal or metalloid to those atoms.", "The remaining notes are on the crystal's structure and ground state.", "In our tests on five chlorides and bromides, the gap in r²SCAN with a U was up to 1.5 eV too narrow. We have tested no fluoride, whose gap may be several eV too narrow.", "r²SCAN+U can choose the wrong magnetic order, or give one to a crystal that really has none.", "With a U, an order of the d orbitals can distort a crystal far more than it really does."], "caution": "The crystal's structure or ground state is in some doubt; see the notes after the results.", "structure": {"cell": {"a": 5.2, "b": 9.335, "c": 5.226, "beta": 91.45}, "sites": [["Sr", "2a", 0, 0, 0], ["Cu", "2b", 0, 0.3339, 0.5], ["Zn", "2b", 0, 0.6641, 0.5], ["F", "4c", 0.1378, 0.5054, 0.2837], ["F", "4c", 0.1861, 0.1854, 0.2739], ["F", "4c", 0.1916, 0.8229, 0.2988]], "relaxed_in": "r²SCAN+U (U = 3 eV on Cu)", "starting_structure": "a calculated one from the Alexandria database"}, "values": {"mean_charges_e": {"Sr": 1.76, "Cu": 1.45, "Zn": 1.51, "F": -0.79}, "mean_basin_volumes_Å3": {"Sr": 17.7, "Cu": 8.7, "Zn": 8.5, "F": 15.3}}, "ground_state": {"method": "r²SCAN+U", "program": "our DFT code", "energy_above_hull_meV_per_atom": 33, "magnetic_order": "ferromagnetic", "kind_of_order_is_decided_in_this_method": false}, "notes_on_the_results": {"notes": ["The remaining notes are on the crystal's structure and ground state.", "The crystal's relaxation began in space group P312 with 9 atoms in the primitive cell, and didn't keep that symmetry.", "The magnetic order is undecided, since the lowest states are too close to rank with confidence.", "The gap depends on the order: in r²SCAN+U and on the same k-points, another state, with opposed spins and no net moment, has a gap that is 0.05 eV wider."]}, "run_times": {"this_property": ["Our DFT code, r²SCAN+U single point with Bader charges (9 atoms, 288 k-points, spin-polarised): 35 s on 16 vCPUs (AMD EPYC)."]}}